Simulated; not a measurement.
{"formula": "LaTiGe", "space_group": "I4/mmm", "property": "optical response and colour of a metal", "method": {"name": "r²SCAN", "program": "dft", "known_error": "In our tests on 21 metals, its reflectance near 633 nm missed the measured one by 4 percentage points in the median, but by 19 to 28 in copper, TiN and AuAl₂, and in an earlier test by 38 in VN."}, "notes": ["The spectrum is that of independent particles, without local fields or spin–orbit coupling. The free electrons' damping isn't calculated, but taken as 0.1 eV. The transitions between bands are smeared by 0.1 eV, and their lifetimes, which would smooth peaks and dips, are left out.", "A reflectance is a flat surface's at normal incidence, and the colour is that of its mirror reflection in daylight. They and ε are means over polarisations. The film is free-standing and has that mean ε, and the sunlight is AM1.5G. The sphere is far smaller than the wavelength, and a value for a range is a mean over photon energy. The dip is the lowest clear local minimum from 390 to 750 nm, and its place is only rough.", "These are the figures of the magnetic order that is given, and can change much with that order. The plasma energy and colour can be far off if the moments are false. r²SCAN misplaces the f levels of La, so the transitions from or to them are unreliable.", "The lowest plasmon is taken as the first energy at which ε₁ rises through zero with an ε₂ under 2, or under 5 if that zero is sharp. The strongest peak of energy loss can lie far higher. Over 8 eV ε₁ often grazes zero, so the plasmon can be many eV wide, and another zero could have counted. Its energy hasn't been tested against measurement.", "The remaining notes are on the crystal's structure and ground state.", "r²SCAN can give a metal moments that are too large, or that the real one lacks, and can choose the wrong order."], "values": {"unscreened_plasma_energy_of_free_electrons_eV": 2.32, "least_unscreened_plasma_energy_over_polarisations_eV": 1.28, "polarisation_of_plasmon_and_onset": "across c", "lowest_plasmon_eV": 14.1, "interband_onset_eV": null, "reflectance_percent": {"450 nm": 44, "550 nm": 44, "633 nm": 47, "650 nm": 47}, "permittivity_at_633_nm": {"ε1": 5.0, "ε2": 17}, "dip_in_reflectance": {"wavelength_nm": 490, "reflectance_percent": 41}, "interband_ε2": {"0.5 eV": 19, "0.75 eV": 21, "1 eV": 21, "1.25 eV": 21, "1.5 eV": 20, "2 eV": 17, "3 eV": 14, "5 eV": 8.3}, "colour_CIELAB": {"L*": 72, "a*": 2, "b*": 1, "C*": 3}, "sunlight_absorbed_by_an_opaque_piece_percent": 53, "daylight_through_a_10_nm_film_percent": 30, "width_of_hyperbolic_range_eV": 0.0, "absorption_of_a_small_sphere_in_water_um2_per_um3": {"400 to 700 nm": 14, "700 to 1350 nm": 5.1}, "mean_interband_ε2_from_800_to_2500_nm": 21}, "structure": {"cell": {"a": 4.19, "c": 16.373}, "sites": [["La", "4e", 0, 0, 0.1733], ["Ti", "4c", 0, 0.5, 0], ["Ge", "4e", 0, 0, 0.388]], "relaxed_in": "r²SCAN", "starting_structure": "a calculated one from the Alexandria database"}, "ground_state": {"method": "r²SCAN", "program": "dft", "energy_above_hull_meV_per_atom": 10, "magnetic_order": "ferromagnetic"}, "notes_on_the_results": {"notes": ["The free electrons' plasma energy is 2.32 eV (2.7 across c and 1.3 along c). The plasmon is given for light polarised across c, where the crystal conducts best. That polarisation's ε₁ first rises through zero at 0.50 eV, but with an ε₂ of 23 that is too damped to count as a plasmon. The lowest zero that is sharp, or has little loss, is the plasmon at 14.10 eV.", "For light polarised across c, the ε₂ of the transitions between bands is already over 1 at 0.3 eV, the lowest energy that is looked at, so no onset is given. A clear window, in which it stays under 1 just above the plasmon, is looked for only where the plasmon lies under 5 eV.", "At 633 nm, depending on the polarisation, it reflects 49% across c and 42% along c, a contrast of 8 points by the unrounded values.", "The absorption of a small sphere of it in water has no strong, clear peak between 0.5 and 5 eV, but rises to 54 μm² per μm³ by 5 eV. The sphere's plasmon needs ε₁ near −3.5 and a small ε₂.", "From 3.55 eV to 4.44 eV, ε₁ is negative for one polarisation and positive for another, and that is the widest of several such stretches. But to count as hyperbolic it has to be larger in size than ε₂ in both, and no such range is 0.05 eV wide. Within that stretch it comes nearest at 3.89 eV, where ε is −2.3 + 11i across c and 2.3 + 12i along c."]}, "run_times": {"this_property": ["r²SCAN single point with independent-particle optics (6 atoms, 576 k-points, 115 bands, k·p interpolation between the k-points, spin-polarised): 2.2 min on 4 vCPUs (AMD EPYC)."]}}